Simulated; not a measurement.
{"title": "A matched pair for the selective deposition of HfO₂: HfCp(NMe₂)₃, with no inhibitor, on Cl-terminated Si and on SiO₂", "precursor": "HfCp(NMe₂)₃ [(cyclopentadienyl)tris(dimethylamido)hafnium]", "series": ["Selective deposition: HfCp(NMe₂)₃ [(cyclopentadienyl)tris(dimethylamido)hafnium], with no inhibitor, on two surfaces. The first is each member in turn, and the second is amorphous SiO₂ with 4.1 OH per nm²", "Selective deposition: each precursor, with no inhibitor, on two surfaces. The first is Si(100)-(2×1), with one Cl on each dimer atom, and the second is amorphous SiO₂ with 4.1 OH per nm²"], "method": "Plane-wave PAW DFT, on periodic slabs. Learned potentials quenched any glass and proposed the poses and paths, and r²SCAN+rVV10 refined the lowest, so it gives the structures, bond lengths and charges. The other functionals' energies are single points on those structures, with hybrids only where the slab has a gap. A lower pose or path may exist, and only a few sorts of first reaction were searched.", "known_errors": "Such calculations failed our test of whether they predict a measured selectivity. A kinetic rule, which we fixed beforehand, turned their energies into a call of growth on one surface, on the other, or with no selectivity. It was right for 22 of 50 published cases (44%), where always saying “no selectivity” is right for 25. Of the 25 selective cases it got 6 and had 3 backwards, and it called 9 of the other 25 selective. Where all the functionals agreed it was right for 19 of 38. On 24 further cases it got 11, as does that same guess. This tests the slabs, the energies and that rule together, and says nothing of any one energy's accuracy. The simpler comparisons of rates that are given here weren't tested themselves, and neither they nor the methods' agreement should be read as a forecast of whether or where a film grows. Each surface is one small, ideal patch, which is taken to stay as it is. A rate is that of the most reactive site that was found, however scarce, so a face with few such sites can seem as reactive as one with many. Steps, grain boundaries, dirt, later reactions, the precursor's decomposition in the gas and the growth of nuclei are left out, so a ratio of first steps' rates isn't a film's selectivity. This method's transition states missed our check against measurements: r²SCAN+rVV10 put 18 of 19, mostly of small molecules on silicon and metals, lower against the gas than experiments do, and was off by 0.38 eV on average (76% of their mean size, or 3.7 decades in a rate at 250 °C), and rev-vdW-DF2 by 0.30 eV (59%). A second check judged r²SCAN+rVV10's mean errors by pass marks that we fixed beforehand. Its measurements are mostly of small molecules, and its desorptions mostly of weakly bound ones, near 200 K. The 55 free-energy barriers to desorption from metals were 22% off, mostly too high, which passes, but is no better than guessing one value for all (rev-vdW-DF2 was 30% off, mostly too low, and misses). Without Au and Ag r²SCAN+rVV10's error is 32%, which would miss. The 31 on bare oxides and graphite were 18% off, which passes (rev-vdW-DF2 was 29% off, and misses). The 20 prefactors of desorption were 1.5 decades off, mostly too high, which only just passes, but is no better than guessing one value for all. The 16 free-energy barriers to a first reaction on metals were 26% off, mostly too low, which misses (rev-vdW-DF2 was 26% off, mostly too low, and misses). The 14 free-energy barriers to a layer's decomposition on metals were 51% off, mostly too high, which misses, and is no better than guessing one value for all (rev-vdW-DF2 was 50% off, and misses). The worst was four times too high, in a perfect layer that left its fragments no free site, and 3 more layers gave no value. The 10 chances that a precursor reacts at a collision were 4.2 decades off, too high in 8, which misses, and is no better than guessing one value for all (rev-vdW-DF2 was 4.0 decades off, too high in 8, and misses). About half of those references are our estimates from the dose that saturates a face, whereas the calculation is for its best site. The 12 chances that H₂ or CH₄ reacts at a collision with a metal were 1.6 decades off, too high in 12, which passes (rev-vdW-DF2 was 1.0 decades off, too high in 10, and passes). The 43 full layers' densities were 27% off, which misses. On metals the outcome was right for 42 of 43 molecules that react on heating, and 18 of 27 that leave whole, which misses. Another 5 of its slowest cases hadn't ended. No rate was checked for a precursor of Mo, Ru or Hf, on a native oxide, or for any precursor on a layer. The SiO₂ slab isn't in its lowest form. The values here count from the slab as it was prepared, unless they say otherwise.", "definitions": "Energies are electronic ones, in eV, with no zero-point term. A binding energy, a top and a reaction energy count from the surface and the molecule apart, and are negative where they lie lower. A reaction's top is its highest saddle, or what stands in for one, and its products may lie higher still. Its barrier is that top above the whole molecule's bound state, as it's given. No barrier was searched between that state and the gas or a path's start, so the desorption barrier is taken as the binding's size. A reaction's values are those of the site where its path was followed, and its product may lie lower at another. A table of the fastest reaction's rates takes each method's own fastest at each temperature. A star marks what is bound to the surface, and ·H a molecule or ligand that has taken up a hydrogen.", "rates": {"about": "Rates are by transition-state theory, from each named method's energies on r²SCAN+rVV10's structures, with a value for each temperature. The spread is the range of the methods' logarithms. rev-vdW-DF2 and optB88-vdW are close kin, so their agreement shows little. Gases are ideal, with their translation, rigid rotation, symmetry number and spin. Calculated vibrations are r²SCAN+rVV10's harmonic ones, of the whole molecule and of the surface's light atoms that it engages. A small imaginary one counts as real, and any under 50 cm⁻¹ is raised to that. Estimated vibrations come from a rule of ours, which turns a gas's rigid motions into soft vibrations and is fitted to calculated ones, so their prefactors are only typical ones. On 919 calculated states, most of them outside that fit, it misses the free energy's thermal part by 12% on average (about 13-fold in a rate at 280 °C), and by far more with bulky ligands, so it's shifted to match a like calculated state where there is one. Every site is taken to cover 0.2 nm², to match the calculated one, to ignore its neighbours and to trap each molecule that strikes it while it's empty. Desorption follows from that by detailed balance. “At once” marks a constant over kT/h, about 10¹³ s⁻¹, where this theory fails and no spread is given. A reaction's rate is how fast an unreacted site is converted for good, if that were its only reaction. A product can fall back until its by-product leaves, or until a further step uses it up, which is assumed to take a second. Only the time that a site spends unreacted is counted, so a rate can exceed that step's. The rate includes the wait for a molecule, so it can't exceed the collisions, and methods that all reach that limit may still differ on the barrier. Tunnelling, other conformers and a weakly bound molecule's free gliding are left out, so the spread isn't the whole error. These are single steps on an ideal face, and not rates of growth.", "celsius": [150, 250, 350], "pressures_Pa": {"precursor": 10}}, "surfaces": {"Cl-terminated Si": {"is": "Si(100)-(2×1), with one Cl on each dimer atom", "slab's_band_edges_from_the_vacuum_eV": {"r²SCAN+rVV10": {"highest_filled": -6.22, "lowest_empty": -4.71}, "HSE06-D3(BJ)": {"highest_filled": -6.55, "lowest_empty": -4.6}}}, "SiO₂": {"is": "amorphous SiO₂ with 4.1 OH per nm²", "note": "This is one patch of 1.5 nm² of one glass, whose sites differ from each other and from other patches'. It has strained small rings, and hollows about 5 Å deep.", "slab's_band_edges_from_the_vacuum_eV": {"r²SCAN+rVV10": {"highest_filled": -8.15, "lowest_empty": -1.93}, "HSE06-D3(BJ)": {"highest_filled": -9.09, "lowest_empty": -1.75}}}}, "precursor_on_the_clean_surfaces": {"Cl-terminated Si": {"cell": "1.18 nm², 80 atoms before the gas, 2×2 k-points and 510 eV", "doubts": ["Some of these results are doubtful; see the notes after them."], "whole_molecule": {"held_by": "no bond or hydrogen bond, going by distances", "shortest_distances_Å": {"its H to the face's Cl": 2.81}, "binding_energy_eV": {"r²SCAN+rVV10": -0.62, "rev-vdW-DF2": -0.55, "optB88-vdW": -0.82, "HSE06-D3(BJ)": -0.67, "spread": "0.27 eV (44%)"}, "vibrations": "calculated", "desorption": {"log10_rate_constant_per_second": {"r²SCAN+rVV10": [12.7, "at once", "at once"], "rev-vdW-DF2": ["at once", "at once", "at once"], "optB88-vdW": [10.3, 11.9, 13.0], "HSE06-D3(BJ)": [12.2, "at once", "at once"]}}}, "fastest_reaction_by_r²SCAN+rVV10_at_250_C": {"equation": "Cl* + HfCp(NMe₂)₃ → NMe₂* + Hf(C₅H₅)Cl(NMe₂)₂", "doubts": ["Some of these results are doubtful; see the notes after them."], "sort": "a swap of its NMe₂ for the face's Cl", "lengths_at_its_top_Å": {"Si–N, forming": 2.84}, "barrier_eV": {"r²SCAN+rVV10": 1.29, "rev-vdW-DF2": 1.24, "optB88-vdW": 1.21, "HSE06-D3(BJ)": 1.33, "spread": "0.12 eV (9%)"}, "reaction_energy_with_the_by_product_in_the_gas_eV": {"r²SCAN+rVV10": -0.9, "rev-vdW-DF2": -0.82, "optB88-vdW": -0.85, "HSE06-D3(BJ)": -0.88, "spread": "0.08 eV (9%)"}, "desorption_barrier_of_the_by_product_eV": {"r²SCAN+rVV10": 0.48, "rev-vdW-DF2": 0.41, "optB88-vdW": 0.62, "HSE06-D3(BJ)": 0.54, "spread": "0.21 eV (44%)"}, "vibrations": "calculated", "log10_prefactor_per_second_at_250_C": 10.8, "notes_on_the_results": {"doubts": ["Its top is that of an earlier step, on the one way that DFT traced back from its path's start, and another way might be lower."]}}, "log10_rate_of_the_fastest_reaction_per_site_per_second": {"r²SCAN+rVV10": [-13.4, -11.6, -10.4], "rev-vdW-DF2": [-13.6, -11.7, -10.5], "optB88-vdW": [-10.1, -8.9, -8.2], "HSE06-D3(BJ)": [-13.4, -11.6, -10.4], "spread": [3.5, 2.8, 2.3]}, "notes_on_the_results": {"doubts": ["In r²SCAN+rVV10 the bound molecule closes the slab's gap, so part of an electron has probably moved between them, and the binding may depend more than usual on the cell and the functional."]}}, "SiO₂": {"cell": "1.45 nm², 101 atoms before the gas, 1×1 k-points and 540 eV", "doubts": ["Some of these results are doubtful; see the notes after them."], "whole_molecule": {"held_by": "1 hydrogen bond between its N and the face's H", "shortest_distances_Å": {"its N to the face's H": 1.6}, "its_most_stretched_bond": "Hf–N, by 5%", "bader_charge_of_the_bound_molecule_e": 0.15, "binding_energy_eV": {"r²SCAN+rVV10": -1.3, "rev-vdW-DF2": -1.15, "optB88-vdW": -1.51, "HSE06-D3(BJ)": -1.37, "ωB97M-V": -1.32, "spread": "0.36 eV (28%)"}, "vibrations": "calculated", "desorption": {"log10_prefactor_per_second_at_250_C": 20.6, "log10_rate_constant_per_second": {"r²SCAN+rVV10": [6.2, 9.0, 10.9], "rev-vdW-DF2": [8.0, 10.4, 12.0], "optB88-vdW": [3.7, 6.9, 9.1], "HSE06-D3(BJ)": [5.4, 8.3, 10.3], "ωB97M-V": [6.0, 8.8, 10.7], "spread": [4.3, 3.5, 2.9]}}}, "fastest_reaction_by_r²SCAN+rVV10_at_250_C": {"equation": "O–H* + HfCp(NMe₂)₃ → O–Hf(C₅H₅)(NMe₂)₂* + HNMe₂", "sort": "exchange of its NMe₂ with the face's O–H", "lengths_at_its_top_Å": {"O–H, parting": 1.85, "H–N, forming": 1.02, "Hf–O, forming": 2.92}, "barrier_eV": "Its top lies below the bound state that is given.", "reaction_energy_with_the_by_product_in_the_gas_eV": {"r²SCAN+rVV10": -1.74, "rev-vdW-DF2": -1.66, "optB88-vdW": -1.95, "HSE06-D3(BJ)": -1.9, "ωB97M-V": -1.85, "spread": "0.29 eV (17%)"}, "desorption_barrier_of_the_by_product_eV": {"r²SCAN+rVV10": 0.58, "rev-vdW-DF2": 0.46, "optB88-vdW": 0.57, "HSE06-D3(BJ)": 0.44, "ωB97M-V": 0.62, "spread": "0.18 eV (31%)"}, "vibrations": "calculated"}, "log10_rate_of_the_fastest_reaction_per_site_per_second": {"r²SCAN+rVV10": [4.1, 4.1, 4.0], "rev-vdW-DF2": [4.1, 4.1, 4.0], "optB88-vdW": [4.1, 4.1, 4.0], "HSE06-D3(BJ)": [4.1, 4.1, 4.0], "ωB97M-V": [4.1, 4.1, 4.0], "spread": [0.0, 0.0, 0.0]}, "other_reactions": [{"equation": "O–H* + HfCp(NMe₂)₃ → O–Hf(NMe₂)₃* + CpH", "doubts": ["Some of these results are doubtful; see the notes after them."], "r²SCAN+rVV10": {"reaction_energy_with_the_by_product_in_the_gas_eV": -0.67}, "notes_on_the_results": {"doubts": ["Another proposed path, which might be lower, came to nothing in DFT."]}}], "notes_on_the_results": {"doubts": ["One of its paths starts from a minimum at about -1.8 eV in r²SCAN+rVV10, which lies below the bound molecule but wasn't counted as whole. A molecule that settles there is held more firmly, and may face higher barriers, than is given."]}}}, "comparison": {"about": "These are calculated steps on ideal slabs, and no forecast of whether or where a film grows, even where the methods agree. A rule that we built on such steps called 22 of 50 published cases of selective deposition rightly (44%), where always saying “no selectivity” gets 25. What follows comes from the same states as the rates above. The precursor's uptake is how often an empty site gains it for at least a second. Where the bound molecule stays that long, every collision is assumed to count, less any that a calculated saddle before that state turns back. Otherwise it's the collisions times the chance of its likeliest reaction that leaves its central atom there. It has a range where a product can fall back or carry that atom off, or where the whole molecule, if it ignored its neighbours, would fill most sites but leaves within a second, as the further step that uses that state up takes a second or no time. Where r²SCAN+rVV10 has a by-product leave within that second, its calculated exit is the further step, and gives no range.", "at_250_C": "By r²SCAN+rVV10, on Cl-terminated Si the precursor soon desorbs, and has no reaction, as far as our few DFT runs show, that leaves its central atom there. On SiO₂ the precursor is taken up by reacting (O–H* + HfCp(NMe₂)₃ → O–Hf(C₅H₅)(NMe₂)₂* + HNMe₂), at about 10^4 s⁻¹."}, "run_times": {"about": "Measured hours of all the calculations that this pair draws on, most of which other records share. A card is a GPU.", "programs": ["dft", "dft", "PET-MAD-S 1.6.0", "dft-python", "simple-dftd3 1.7"], "r²SCAN+rVV10": {"core_hours": 478.99, "card_hours": 0.39}, "rev-vdW-DF2": {"core_hours": 10.89}, "optB88-vdW": {"core_hours": 10.82}, "HSE06-D3(BJ)": {"core_hours": 28.22, "card_hours": 0.08}, "ωB97M-V": {"core_hours": 30.68, "card_hours": 0.17}, "searches, and other runs": {"core_hours": 146.06, "card_hours": 0.16}}}